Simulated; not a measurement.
{"formula": "Ba2SrB18", "space_group": "P4/mmm", "property": "surface energy and work function", "of": {"face": "(0 0 1)", "terminations": ["B, with 4 B at 1.26 Å, B at 2.51 Å, Ba at 3.39 Å, B at 4.27 Å, 4 B at 5.53 Å, B at 6.77 Å and Sr at 7.62 Å beneath it as cut", "Ba, with B at 0.88 Å, 4 B at 2.14 Å, B at 3.38 Å and Sr at 4.23 Å beneath it as cut"]}, "method": {"name": "r²SCAN on a slab", "program": "dft", "known_error": "In our r²SCAN tests, work functions were 0.2 eV too low on average and up to 0.7 (37 faces of 16 crystals), and five elements' mean surface energies within 21% of measurement; compounds' are untested."}, "notes": ["The surface stress is rough: in our test on one face of a metal, it went from 0.8 to 1.9 N/m with the mesh and the thickness.", "The cut breaks 66.7 Ba–B (3.13 Å) and 5.6 B–B (1.76 Å) bonds per nm², for the two new faces together.", "The slab's two sides differ, so its energy and stress are their means, and any pair of numbers is in the order of the terminations.", "The slab is bare and stoichiometric. A learned potential (PET-OMat) chose its cut and starting positions, from which r²SCAN relaxed it, with its middle held. A reconstruction may have been missed, and no other thickness was tried."], "caution": "The crystal's structure or ground state is in some doubt; see the notes after the results.", "values": {"mean_surface_energy_J_per_m2": 2.23, "work_function_eV": [4.2, 2.07], "mean_tensile_surface_stress_averaged_over_directions_N_per_m": -0.6, "outer_atoms_move_out_from_slab_middle_A": [{"B": -0.34}, {"Ba": -0.02}]}, "structure": {"cell": {"a": 4.242, "c": 12.727}, "sites": [["Ba", "2g", 0, 0, 0.3321], ["Sr", "1a", 0, 0, 0], ["B", "2h", 0.5, 0.5, 0.0668], ["B", "2h", 0.5, 0.5, 0.2631], ["B", "2h", 0.5, 0.5, 0.4013], ["B", "4o", 0.2052, 0.5, 0.5], ["B", "8t", 0.2047, 0.5, 0.1642]], "relaxed_in": "r²SCAN", "starting_structure": "a calculated one from the Materials Project", "slab": {"atoms": 21, "thickness_A": 12.7, "surface_cell": {"a": 4.24, "b": 4.24, "gamma": 90.0}}}, "ground_state": {"method": "r²SCAN", "program": "dft", "energy_above_hull_meV_per_atom": 2, "magnetic_order": "none"}, "notes_on_the_results": {"notes": ["The slab has a gap of 0.13 eV, at whose middle the Fermi level is taken.", "Another cut of this face gives 2.45 J/m², as the mean of its two sides.", "The remaining notes are on the crystal's structure and ground state.", "The ground state's bands, in r²SCAN, touch or overlap only slightly, and that functional can close a real gap."]}, "run_times": {"this_property": ["The learned potential PET-OMat, first guess at the structure, which DFT may not use (21 atoms): 12 s on 4 vCPUs (AMD EPYC).", "The learned potential PET-OMat, screening and relaxations of candidate slabs, 4 runs: from 55 s (at most 112 atoms, 1 face) to 4.1 min (at most 112 atoms, 10 faces) on 16 vCPUs (AMD EPYC), summing to 11 min.", "r²SCAN relaxation in a fixed cell, 4 runs (cell with vacuum): from 9 s (21 atoms, 81 k-points, 5 steps) to 1.7 min (105 atoms, 21 k-points, 10 steps) on 16 vCPUs (AMD EPYC), summing to 2.8 min.", "r²SCAN single point, 8 runs: from 9 s (21 atoms, 169 k-points, cell with vacuum) to 95 s (105 atoms, 40 k-points, cell with vacuum) on 16 vCPUs (AMD EPYC), summing to 5.1 min.", "r²SCAN single point with band energies, 2 runs (cell with vacuum): 24 s (21 atoms, 169 k-points, bands at 23 k-points) and 45 s (63 atoms, 65 k-points, bands at 21 k-points) on 16 vCPUs.", "Together these used 5.3 vCPU-hours.", "These runs were for 4 cuts of its faces together."]}}